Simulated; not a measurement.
{"molecule": "MoCl3(NCMe)", "what": "The cross section and rate for the ionisation of (acetonitrile)trichloromolybdenum by electrons, with its polarisability, in the gas", "formula": "C2H3Cl3MoN", "ligands": {"NCMe": "acetonitrile"}, "about": "Each species is calculated as one molecule in vacuum, in its lowest form found. Molecules are chosen to fill series, and some have never been made.", "note": "MoCl3(NCMe) has 1 further Mo–C contact at a bonding distance (1.99 Å).", "series": ["The ions of MCl3(NCMe), in the gas", "The ions of MoClₙ(NCMe), in the gas", "The ions of MoCl3(NCMe)ₙ, in the gas"], "method": {"structure": "The lowest form found of the neutral, a doublet, from starts that the learned potential OrbMol-v2 proposed. It was relaxed in ωB97X-D3(BJ), in PySCF.", "cross_section": "The binary-encounter-Bethe (BEB) model of Kim and Rudd (Phys. Rev. A 50, 3954), a formula with no fitted constant, on the binding and kinetic energies of Hartree–Fock orbitals from PySCF 2.15.1. Those are in def2-TZVP. The level with the largest share (85%) of the orbital that ωB97X-D3(BJ)'s ion lacks is moved to ωB97M-V's vertical ionisation energy, as is any that lies above that, and the others keep Hartree–Fock's energies, which are often too deep. The rates depend strongly on those levels, so they're rougher than the peak. It's the total over all the ions that a collision gives, but leaves out excitation followed by autoionisation. Orbitals of like energies are listed together. Atoms beyond Ne have that basis uncontracted, and SBKJC core potentials, after Huo and Kim (Chem. Phys. Lett. 319, 576). Ionisation from those cores is left out.", "on_G₀W₀'s_levels": "The same sum, on ωB97X-D3(BJ)'s orbitals in that basis, with their binding energies from PySCF's G₀W₀ (density-fitted, by analytic continuation), and with no level moved. Each estimates a band of the photoelectron spectrum, without spin–orbit coupling, though beyond about 20 eV a real band often breaks up into satellites. Levels that DFT puts deeper than 40 eV only keep DFT's energies, and are marked so. A level's make-up is Löwdin's, in the free atoms' orbitals. Each spin has levels of its own, which only roughly stand for the ion's multiplets.", "dipole_and_polarisability": "ωB97M-V without its VV10 term, in PySCF, with all electrons in x2c-TZVPPall and diffuse functions. The polarisability is the electronic part alone, from the dipole in small static fields."}, "checks_against_measurements": ["On 1 measured peak cross section of a transition metal's compound, BEB on Hartree–Fock's levels is off by 0.30 Å² (2.0%), but that is too few to judge. BEB on G₀W₀'s levels is off by 9.7%.", "The rates, and the cross sections away from the peak, aren't checked.", "On 23 measured first photoelectron bands of transition metals' compounds (mostly closed shells), G₀W₀ is off by a mean of 0.25 eV (2.6%) and at most 0.7 eV, which passes the limit of 5% that was set beforehand. Their deeper levels aren't checked.", "On 16 measured polarisabilities (of hydrides, halides, three metallocenes and OsO4), ωB97M-V is off by a mean of 0.31 Å³ (3.6%), which passes the limit of 6% that was set beforehand, as do its trends. It had no case like this one, so this counts as unchecked."], "doubts": ["Some of these results are doubtful; see the notes after them."], "vertical_ionisation_energy_eV": {"ωB97M-V": 8.45, "PBE0-D3(BJ)": 8.29, "r²SCAN-D4": 8.05, "B2GP-PLYP-D3(BJ)": 8.08, "CCSD(T)": 8.26}, "Hartree–Fock_orbitals_[binding_eV,kinetic_eV,electrons]": [[10.6, 40.8, 1], [10.8, 42.3, 2, "moved to the ionisation energy"], [11.7, 24.1, 1], [12.2, 25.1, 1], [12.7, 26.1, 4], [13.4, 25.1, 3], [13.5, 22.7, 1], [13.7, 28.3, 3], [14.1, 29.4, 1], [14.4, 33.3, 1], [15.0, 27.6, 2], [15.1, 31.4, 2], [15.1, 36.2, 1], [15.7, 38.7, 1], [16.1, 38.2, 1], [17.3, 43.4, 1], [17.6, 27.8, 3], [17.6, 42.0, 1], [18.4, 33.8, 1], [20.7, 44.7, 2], [28.5, 19.5, 1], [28.5, 30.3, 1], [28.7, 23.4, 1], [28.8, 34.6, 1], [29.5, 15.9, 4], [34.9, 57.1, 2], [52.1, 50.3, 2], [53.4, 49.3, 1], [55.3, 49.9, 3], [84.3, 33.1, 1], [86.4, 32.9, 1], [308.0, 435.9, 4], [425.8, 602.1, 2]], "BEB_cross_section_Å²": {"10 eV": 0.26, "12 eV": 0.677, "15 eV": 2.32, "20 eV": 6.6, "30 eV": 12.7, "50 eV": 17.8, "70 eV": 18.9, "100 eV": 18.5, "200 eV": 14.7, "500 eV": 8.65, "1000 eV": 5.25}, "its_peak": {"eV": 75, "Å²": 19.0}, "BEB_rate_coefficient_for_Maxwellian_electrons_m³_per_s": {"kT = 2 eV": {"value": 4.6e-16, "with_the_methods'_highest_and_lowest_ionisation_energies": [4.6e-16, 5.5e-16]}, "kT = 3 eV": {"value": 3.6e-15, "with_the_methods'_highest_and_lowest_ionisation_energies": [3.6e-15, 3.9e-15]}, "kT = 5 eV": {"value": 2.4e-14, "with_the_methods'_highest_and_lowest_ionisation_energies": [2.4e-14, 2.5e-14]}, "kT = 10 eV": {"value": 1.3e-13, "with_the_methods'_highest_and_lowest_ionisation_energies": [1.3e-13, 1.3e-13]}}, "on_G₀W₀'s_levels": {"G₀W₀_levels_[binding_eV,kinetic_eV,electrons,make-up]": [[8.5, 49.1, 1, "51% Mo 4d, 43% Cl 3p"], [9.5, 43.3, 2, "40% Cl 3p, 26% Mo 4d"], [10.9, 24.5, 1, "98% Cl 3p"], [11.3, 25.0, 1, "98% Cl 3p"], [11.6, 27.5, 2, "83% Cl 3p"], [11.9, 25.7, 2, "90% Cl 3p"], [12.5, 25.1, 3, "82% Cl 3p"], [12.5, 29.5, 3, "72% Cl 3p"], [12.8, 28.6, 2, "65% Cl 3p"], [13.0, 29.1, 1, "64% Cl 3p"], [13.4, 31.0, 1, "58% Cl 3p, 38% Mo 4d"], [13.8, 30.9, 1, "48% Cl 3p"], [13.9, 33.6, 4, "38% Cl 3p"], [14.1, 32.5, 1, "26% Mo 4d, 24% Cl 3p"], [15.1, 43.9, 2, "34% N 2p, 29% C 2p"], [16.2, 28.3, 2, "58% C 2p"], [16.4, 31.6, 2, "57% C 2p"], [18.0, 43.7, 2, "34% C 2p, 20% C 2s"], [24.4, 20.6, 1, "71% Cl 3s"], [24.5, 24.7, 1, "55% Cl 3s"], [24.5, 30.5, 1, "36% Cl 3s, 30% C 2s"], [24.6, 34.6, 1, "38% C 2s, 20% Cl 3s"], [24.8, 16.1, 4, "90% Cl 3s"], [29.1, 57.9, 2, "40% N 2s, 26% C 2s"], [47.1, 50.1, 2, "98% Mo 4p", "DFT's"], [48.1, 49.7, 4, "96% Mo 4p", "DFT's"], [74.9, 33.2, 2, "96% Mo 4s", "DFT's"], [281.7, 435.4, 4, "99% C 1s", "DFT's"], [394.0, 601.4, 2, "100% N 1s", "DFT's"]], "BEB_cross_section_Å²": {"10 eV": 0.175, "12 eV": 0.733, "15 eV": 3.34, "20 eV": 8.5, "30 eV": 15.4, "50 eV": 20.8, "70 eV": 21.9, "100 eV": 21.1, "200 eV": 16.6, "500 eV": 9.66, "1000 eV": 5.83}, "its_peak": {"eV": 72, "Å²": 21.9}, "BEB_rate_coefficient_for_Maxwellian_electrons_m³_per_s": {"kT = 2 eV": 5.4e-16, "kT = 3 eV": 4.5e-15, "kT = 5 eV": 3e-14, "kT = 10 eV": 1.6e-13}, "agreement": "Its first level, at 8.50 eV, is 1% above ωB97M-V's vertical ionisation energy. Its peak is 15% above that on Hartree–Fock's levels, and its rate at kT = 3 eV is 26% above theirs."}, "in_ωB97M-V": {"dipole_moment_D": 3.3, "mean_polarisability_Å³": 17.2}, "atoms_in_ωB97X-D3(BJ)_Å": "Mo 0.000 0.000 0.000; Cl -1.008 -0.884 -1.790; Cl 1.906 -0.830 0.824; Cl 0.872 1.874 -1.007; C -1.354 2.646 1.453; C -1.048 1.238 1.144; N -1.313 0.068 1.465; H -1.812 3.105 0.575; H -0.422 3.179 1.645; H -2.023 2.718 2.311", "notes_on_the_results": {"doubts": ["The methods disagree on the spin of MoCl3(NCMe): the quartet is lower in ωB97M-V, by up to 0.03 eV. The relaxed MoCl3(NCMe) is taken as the doublet in every method."]}, "run_times": ["ωB97X-D3(BJ) relaxations of a neutral species, with its vibrations, and its single points in four functionals and with spin–orbit coupling, and its ions at that structure, its Hartree–Fock orbitals and its dipole in small fields, in PySCF (10 atoms): 3,217 s on 8 vCPUs (Intel Xeon).", "ωB97X-D3(BJ) single points of a neutral and its cation, with the neutral's Hartree–Fock orbitals and G0W0 levels, in PySCF (10 atoms): 173 s on 8 vCPUs (Intel Xeon)."]}